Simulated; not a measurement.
{"film": "amorphous Ga–Zn oxide (Ga:Zn = 1:2)", "defect": "one added H", "series": "Added H atoms in amorphous Ga–Zn oxide (Ga:Zn = 1:2), from site to site", "method": "Plane-wave PAW DFT in our DFT code, at the one k-point (¼, ¼, ¼) and at the film's own fixed lattice. r²SCAN found the structures, with the middle of a smooth cutoff at 330 eV in the searches and then at 540 eV. HSE06, DD-PBE0 and HISS are single points at those structures, at 510 eV. DD-PBE0 has 1/ε∞ = 0.302 of exact exchange, by the film's calculated ε∞, and HISS is a double range-separated hybrid. An even number of electrons was relaxed without spin, and then tested for a lower magnetic state in r²SCAN, but in the hybrids only at saddles with a narrow gap. \"HSE06, relaxed\" is no single point, but has each structure converged again in HSE06. At each charge DFT relaxed starting structures about the site, and for a full shell that stayed there a learned potential proposed more. The lowest form at the site was taken, which needn't be the lowest in the cell. Where hops were searched, it then settled, step by step, into any lower minimum that it reaches with its electrons kept, either over less than 0.2 eV or, if that minimum is no hop away, by a way no higher than its lowest hop. Values are for the settled form unless they say otherwise. H was searched throughout one sphere, of radius 3.5 Å about an O, so its forms lie at different places. At +1 it's a hydroxyl. At −1 it was searched as H⁻ on metal, and separately as a hydroxyl beside two electrons that metals trap within 4.2 Å of the H, and a level takes the lower of those in each method unless it says otherwise. That second search mostly began by drawing two metals together as the O between them made way. It had no learned potential, hops or settling, so how fast its form arises is unknown, and charge 0 wasn't started from it. A formation energy has the Fermi level at the conduction edge, counts O from ½O₂ and H from ½H₂ at rest, and has Kumagai and Oba's correction for a charge's images. A level (q/q′) is the Fermi level at which those charges tie. Levels are counted from the same method's conduction edge in the perfect cell, with its atoms at rest, so a negative one is in the gap and a positive one in the band. That edge is at Γ, from a 2×2×2 mesh. Electrons that spread over more than a quarter of the atoms are the band's, and give no value. Atoms' shares and charges, lengths and harmonic wavenumbers are r²SCAN's. A free energy adds the ideal gas and three modes for each atom that comes or goes, and no other change in the film's vibrations or edges. To see whether the glass itself had relaxed, each full shell's form was undone, with any missing O put back in the best of up to 25 holes. A form one hop away wasn't, and may include such a gain. It's the end of one of the lowest few hops, and others may end lower. In, Ga and Zn count as bonded to O within 2.65, 2.35 and 2.5 Å, and to H within 2.45, 2.2 and 2.25. A bond to O is broken or made if it passes that by 0.15 Å on both sides. Coordinates are in Å from the O, the vacant site, the H or the middle of two H.", "film's_making": "The film is modelled by 7 cubic, periodic and stoichiometric cells of 156 atoms, with no surface and no hydrogen of their own. A learned potential cooled each from a melt, at 30 K/ps from 1,900 to 700 K, at no pressure. Most compositions were cooled more slowly, but those like this one then tend to crystallise. 1 more of this film's cells was dropped for beginning to crystallise. r²SCAN relaxed the cells to zero pressure, though a cube keeps a shear stress of about 1 GPa, and aged them: it put a vacancy (neutral, and +2) or a proton at each O, or a hydride beside each metal atom, relaxed, undid that and relaxed again, and kept any form that was over 0.04 eV lower with no O–O or metal–metal bond. A wider search can still find lower ones. A sputtered or ALD film isn't made so, and its structure may differ.", "known_errors": "At 34 sites r²SCAN's search was repeated with twice the effort and another seed. Of their 60 forms, 49 kept their energy within 0.05 eV. Seven came out lower, by up to 0.4 eV (about 30% of r²SCAN's gap), and four higher, by up to 0.75. Forms in five compositions were relaxed again in cells eight times as large, in r²SCAN at the lower cutoff and with no new search. Some bare vacancies then gave their electrons to the band, and fell by 0.4 to 1.5 eV (30% of r²SCAN's gap or more), so the small cell can hold forms that a film wouldn't. They were all three neutral ones whose filled level lay within 0.3 eV of the conduction edge, three of 13 from there to 0.7, and seven of nine at +1 within 0.6, but none of 13 deeper forms. With electrons kept at the defect, 39 levels moved by 0.05 eV (root mean square; 4% of that gap), and 81 formation energies by 0.06, but 20 others, in which more than five atoms move over 0.5 Å, by 0.18 (15%). At the same structures, 16 r²SCAN levels differed in VASP by 0.04 eV, and 40 formation energies by 0.07 (root mean squares; 3 and 5% of the gap). From each method's conduction edge, 29 levels lay on average 0.57 eV higher in r²SCAN than in the RPA with G₀W₀'s edge, and 0.40 higher in HSE06 (19 and 14% of G₀W₀'s gap). DD-PBE0's and HISS's differed from the RPA's by 2 and 5% of it (root mean squares), though their gaps are 17% wider. Those tests were made before the hydroxyl was searched at −1. With about twice the starts its energy stayed within 0.05 eV at 17 of 24 sites, fell at six, by up to 0.3 eV (about 25% of r²SCAN's gap), and rose at one, by 0.4. A site then also starts from the whole cell's other minima, which lowered about one in eight, by a median of 0.3 eV and up to 1.2. Others may be missed by as much. In cells eight times as large, 20 forms with two electrons trapped beside one H were relaxed again too. Five of the nine whose filled level lay over r²SCAN's conduction edge or within 0.3 eV of it gave them to the band, but none of 11 deeper ones. With their electrons kept, their levels moved by 0.05 eV (root mean square; 3% of r²SCAN's gap). With the hydroxyl, 13 r²SCAN levels differed in VASP by 0.02 eV (2% of the gap), and 11 lay on average 0.57 eV over the RPA's, HSE06's 0.36 over, DD-PBE0's 0.04 under and HISS's 0.06 over (19, 12, 1 and 2% of G₀W₀'s gap). The correction for images puts its whole charge at the H, which by a model of two point charges lowers its level by about 0.02 eV.", "lab_check": "We found no measured thermodynamic level or formation energy of this defect in an amorphous film, so those and their trends with composition are unchecked. r²SCAN and HSE06 make H a shallow donor in crystalline ZnO, In₂O₃ and β-Ga₂O₃, as H or muonium is observed to be, while DD-PBE0 and HISS put its (+1/−1) level 0.3 eV under β-Ga₂O₃'s conduction edge. In dense amorphous InGaZnO₄ each method makes the lowest H⁺ stabler than the lowest H⁻ up to the conduction edge, in all eight cells, and in HSE06 no neutral atom was stable at any of 58 sites, as measured carriers and muons imply. A hydroxyl beside two trapped electrons, which was searched after that check, is stabler than the cell's lowest H⁺ at the edge in one of them in DD-PBE0 and HISS, and in none in r²SCAN or HSE06. With no bar set, H⁻'s filled level there (at the 50 or so sites where it stood out from the valence band) was on average 27% shallower in HSE06 than a measured state that grows with H but may be OH's, and 3 to 6% deeper in HISS and DD-PBE0. Five of hydrogen's harmonic wavenumbers in crystalline ZnO and In₂O₃ were 5.3% from measured ones in r²SCAN (root mean square, with the stretches' anharmonicity taken out), which just misses our bar of 5%. HSE06's gap of amorphous InGaZnO₄ is 21% under measured ones, and DD-PBE0's and HISS's are 8 to 9% over.", "cell": {"atoms": "Ga24 Zn48 O84", "side_Å": 12.56, "film's_density_g/cm³": 5.14}, "site": "cell 1, site 108, an O that was chosen at random, apart from its cell's others", "cell's_gap_eV": {"r²SCAN": 1.54, "HSE06": 2.8, "DD-PBE0": 4.03, "HISS": 3.71, "HSE06, relaxed": 2.83}, "calculated_static_permittivity_in_the_correction": 10.6, "charges": [{"charge": "+1", "starting_structures": "55, of which 10 went to another place or bonding", "hydrogen_is": "a hydroxyl", "hydrogen": [{"nearest_O_Å": 0.98, "next_O_Å": 1.97, "between_those_O_Å": 2.88, "nearest_O's_metals": "Zn at 1.97 Å (4 O), Zn at 2.01 Å (5 O), Zn at 2.05 Å (4 O)", "Bader_charge_e": 0.6}], "from_the_chosen_site_Å": 2.29, "film's_change": {"furthest_move": "Zn by 0.56 Å", "move_over_0.5_Å": "1 Zn", "bonds_broken": "1 Zn–O"}, "atoms_within_3.5_Å_xyz": "H 0.00 0.00 0.00; O -0.52 -0.49 -0.67; O 0.39 1.60 1.08; Zn 1.06 -1.38 -1.53; Zn -1.30 0.91 -1.81; O 2.31 -0.75 -0.01; Ga -1.39 1.47 1.39; Zn -2.03 -1.38 0.41; Zn 2.25 0.94 0.91; O -1.82 -0.21 2.00; O 0.13 -2.53 1.36; O -2.43 1.79 -0.18; Zn -0.18 -1.31 2.86; O 0.00 2.25 -2.23; Zn 2.04 -2.09 1.39; O 2.07 0.05 -2.66; Ga 1.81 1.82 -2.23; O 2.45 2.32 -0.58", "H's_wavenumbers_cm⁻¹": [3446, 1059, 868], "formation_energy_eV": {"r²SCAN": -0.48, "HSE06": -0.25, "DD-PBE0": 0.22, "HISS": 0.05, "HSE06, relaxed": -0.23}, "of_which_the_images'_correction_in_r²SCAN_eV": 0.14, "a_lower_form_one_hop_away": {"hop": "the proton moves to another O", "barrier_in_r²SCAN_eV": 0.26, "formation_energy_eV": {"r²SCAN": -0.53, "HSE06": -0.29, "DD-PBE0": 0.2, "HISS": 0.05, "HSE06, relaxed": -0.27}}, "to_add_for_a_free_energy_eV": {"for its H, against 0.05 bar of H₂": {"250 °C": 0.58}}}, {"charge": "0", "searched_without": "any start from the hydroxyl beside trapped electrons, which with one electron may be a form too, and the lowest", "starting_structures": "2, of which 1 gave electrons to the conduction band", "hydrogen_is": "H on metal", "hydrogen": [{"nearest_O_Å": 2.28, "its_metals": "Zn at 1.72 Å (5 O), Ga at 1.95 Å (4 O)", "Bader_charge_e": -0.16}], "from_the_chosen_site_Å": 1.88, "film's_change": {"furthest_move": "O by 0.48 Å", "bonds_broken": "1 Zn–O", "bonds_made": "2 Ga–O"}, "formation_energy_eV": {"r²SCAN": 2.23, "HSE06": 2.6, "DD-PBE0": 2.69, "HISS": 2.91}}, {"charge": "−1", "searched_as": "H⁻ on metal", "starting_structures": "45, of which 11 went to another place or bonding and 5 gave electrons to the conduction band", "hydrogen_is": "H on metal", "hydrogen": [{"nearest_O_Å": 2.307, "its_metals": "Ga at 1.63 Å (4 O), Zn at 1.80 Å (5 O)", "Bader_charge_e": -0.44}], "from_the_chosen_site_Å": 1.81, "film's_change": {"furthest_move": "O by 0.73 Å", "move_over_0.5_Å": "1 O and 1 Zn", "bonds_broken": "1 Zn–O", "bonds_made": "2 Ga–O"}, "atoms_within_3.5_Å_xyz": "H 0.00 0.00 0.00; Ga -0.55 -1.19 0.97; Zn 1.60 0.70 0.42; O -2.03 -0.92 -0.60; O 1.26 -1.07 1.80; O 1.03 2.12 -0.97; O 0.54 -0.41 -2.57; O -1.05 -0.14 2.59; Zn -0.75 -1.77 -2.07; Ga 0.27 1.43 -2.48; Ga -1.20 1.62 2.05; O 0.58 2.20 1.78; Zn -2.55 0.98 -1.02; O -2.11 2.00 0.53; O 2.88 -0.38 -0.70; O -0.01 -3.02 -0.85; Zn 2.83 -1.72 0.85; Ga 2.32 -0.88 -2.39; O -1.21 -2.79 1.66; Ga 0.50 3.44 0.32", "H's_wavenumbers_cm⁻¹": [1655, 1215, 576], "highest_filled_Kohn–Sham_level_with_over_8%_on_H,_where_near_or_over_the_valence_edge_eV": {"r²SCAN": -1.27, "HSE06": -2.3, "DD-PBE0": -3.48, "HISS": -3.13, "HSE06, relaxed": -2.35}, "formation_energy_eV": {"r²SCAN": 1.07, "HSE06": 0.93, "DD-PBE0": 0.45, "HISS": 0.71, "HSE06, relaxed": 0.91}, "of_which_the_images'_correction_in_r²SCAN_eV": 0.14, "to_add_for_a_free_energy_eV": {"for its H, against 0.05 bar of H₂": {"100 °C": 0.33}}}, {"charge": "−1", "searched_as": "a hydroxyl beside two trapped electrons", "starting_structures": "85, of which 23 gave electrons to the conduction band, 2 trapped their charge elsewhere in the film and 3 went to another place or bonding", "hydrogen_is": "a hydroxyl", "hydrogen": [{"nearest_O_Å": 0.97, "next_O_Å": 2.29, "between_those_O_Å": 3.16, "nearest_O's_metals": "Zn at 2.00 Å (4 O), Zn at 2.06 Å (4 O), Zn at 2.08 Å (4 O)", "Bader_charge_e": 0.57}], "trapped_electrons": {"of_the_highest_filled_level": "Zn with 3 O has 22% (and gains 0.53 e), Ga with 3 O has 21% (and gains 0.64 e)", "closest_of_those_metals": "Zn–Ga at 2.38 Å, against 3.14 in the perfect film"}, "from_the_chosen_site_Å": 3.0, "film's_change": {"furthest_move": "Ga by 1.07 Å", "move_over_0.5_Å": "2 Ga and 2 O", "bonds_broken": "2 Ga–O and 1 Zn–O", "bonds_made": "1 Ga–O and 1 Zn–O"}, "atoms_within_3.5_Å_xyz": "H 0.00 0.00 0.00; O 0.33 -0.85 -0.33; O -0.80 2.11 -0.44; Zn -1.41 -1.29 -1.39; Ga 0.95 2.26 0.35; Zn 2.04 -0.38 -1.38; Zn 0.31 -2.22 1.11; O 2.09 1.47 -0.86; O 0.63 1.73 2.06; O -2.07 0.84 1.82; O -1.00 0.23 -2.75; O -0.21 -1.22 2.72; Ga -0.59 0.60 2.88; Zn -2.26 1.32 -1.60; O -2.97 -0.36 -0.91", "H's_wavenumbers_cm⁻¹": [3649, 904, 708], "trapped_electrons'_Kohn–Sham_level_eV": {"r²SCAN": -0.36, "HSE06": -1.05, "DD-PBE0": -2.11, "HISS": -1.6, "HSE06, relaxed": -1.07}, "formation_energy_eV": {"r²SCAN": 0.85, "HSE06": 0.69, "DD-PBE0": 0.25, "HISS": 0.55, "HSE06, relaxed": 0.66}, "of_which_the_images'_correction_in_r²SCAN_eV": 0.12, "to_add_for_a_free_energy_eV": {"for its H, against 0.05 bar of H₂": {"100 °C": 0.44}}, "relaxed_at_+1,_in_r²SCAN_at_the_lower_cutoff": {"over_the_form_given_at_+1_eV": 0.15, "film's_furthest_atom_from_its_first_place_Å": 1.15}}], "level_(+1/−1)_from_the_conduction_edge_eV": {"r²SCAN": 0.66, "HSE06": 0.47, "DD-PBE0": 0.01, "HISS": 0.25, "HSE06, relaxed": 0.45}, "that_level_with_each_form_at_−1_eV": {"searched as H⁻ on metal": {"r²SCAN": 0.78, "HSE06": 0.59, "DD-PBE0": 0.11, "HISS": 0.33, "HSE06, relaxed": 0.57}, "searched as a hydroxyl beside two trapped electrons": {"r²SCAN": 0.66, "HSE06": 0.47, "DD-PBE0": 0.01, "HISS": 0.25, "HSE06, relaxed": 0.45}}, "that_level_with_the_lower_forms_one_hop_away_eV": {"r²SCAN": 0.69, "HSE06": 0.49, "DD-PBE0": 0.02, "HISS": 0.25, "HSE06, relaxed": 0.47}, "stable_charge_at_the_conduction_edge,_before_any_hop": {"r²SCAN": "+1", "HSE06": "+1", "DD-PBE0": "+1", "HISS": "+1", "HSE06, relaxed": "+1"}, "those_methods_agree_on_it": true, "notes": ["At charge 0, relaxing in HSE06 led to another structure, with a move of 0.5 Å, so that has no value."], "note_on_the_runs": "A run of rough relaxations has up to four, with the time of all and the steps of the longest.", "run_times": ["rough r²SCAN relaxations of a search, in our DFT code, 54 runs (156 to 157 atoms): 74 to 1,981 s each on 4 vCPUs (AMD EPYC, Intel Xeon).", "relaxations with a learned potential, and not DFT, 2 runs (157 atoms): 6 to 7 s each on one shared H100.", "r²SCAN relaxation and single point, in our DFT code, 5 runs (156 to 157 atoms): 133 to 516 s each on 8 vCPUs (AMD EPYC, Intel Xeon).", "single points in HSE06, DD-PBE0, HISS, with the search for lower states, in our DFT code, 4 runs (157 atoms): 36 to 91 s each on one H100.", "HSE06 relaxation and single point, in our DFT code, 4 runs (157 atoms): 20 to 46 s each on one H100.", "r²SCAN force constants by finite differences, in our DFT code, 3 runs (157 atoms): 233 to 668 s each on 8 vCPUs (AMD EPYC, Intel Xeon).", "the molecule H₂ in each method, in our DFT code (2 atoms): 42 s on one H200.", "rough r²SCAN relaxations of a search, in our DFT code (156 atoms): 7 s on one H200.", "r²SCAN relaxation and single point, in our DFT code (156 atoms): 11 s on one H200.", "single points in HSE06, DD-PBE0, HISS, with the search for lower states, in our DFT code (156 atoms): 33 s on one H200.", "HSE06 relaxation and single point, in our DFT code (156 atoms): 18 s on one H200.", "single points in r²SCAN, HSE06, DD-PBE0, HISS, with the search for lower states, in our DFT code (156 atoms): 92 s on one H200.", "single points in HSE06, with the search for lower states, in our DFT code (156 atoms): 30 s on one H200."]}